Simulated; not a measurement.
{"formula": "MnPa2S5", "space_group": "Pbam", "property": "magnetic ground state among collinear orders", "method": {"name": "r²SCAN", "program": "dft", "known_error": "On compounds of Ce, Yb and the actinides in our tests, it told rightly whether a magnet has a net moment or is an antiferromagnet in 29 of 41, and gave moments to 30 of 43 that have no magnetic order. Its competing phases and elements may have used any of our builds. Put on one zero, their energies agreed within 0.13 meV per atom in nine of ten, but about one magnetic run in fifty ended in another state."}, "notes": ["The moments are spins alone, and a site's is that within a sphere whose radius is about 0.4 of its atom's shortest bond.", "The values with spin–orbit coupling rest on a further run, with no atom moved and the spins started along c. All the others leave it out.", "Few compounds of Pa have been made, so a missing competing phase is likelier than usual.", "A partly filled 5f shell has several states in r²SCAN, and a calculation can end in one that is up to 0.1 eV per atom above the lowest, with another gap and another ranking of the magnetic orders.", "The moments on protactinium are the spins alone, without the orbital moment, which opposes the spin and is usually as large or larger. The real moments on protactinium, and their order, may be quite different, or they may vanish.", "Plain r²SCAN's moments in the antiferromagnetic metals that we tested were about right where the measured ones are large, but 1 to 2 μB too high where those are about 2 μB or less. Plain r²SCAN also gives moments, small or large, to many metals that have no magnetic order.", "r²SCAN puts the filled 5f levels of protactinium too high and the empty ones too low, which can close a gap."], "caution": "Some of these results are doubtful; see the notes after them.", "values": {"magnetic_order": "antiferromagnetic", "kind_of_order_is_decided_in_this_method": true, "net_moment_μB_per_formula_unit": 0.0, "site_moments_μB": {"Mn": [4.21, -4.21], "Pa": [0.74, -0.74]}, "with_spin_orbit": {"sizes_of_spin_moments_μB": {"Mn": 4.21, "Pa": 0.62}}, "without_it_on_the_same_k_points": {"sizes_of_spin_moments_μB": {"Mn": 4.21, "Pa": 0.74}}, "list_of_orders": [{"order": "the ground state's order (spins opposed in none of the Mn–Mn pairs at 3.76 Å, all of the Pa–Pa pairs at 4.10 Å, all of the Mn–Pa pairs at 4.12 Å, none of the Pa–Pa pairs at 4.15 Å, all at 5.56 Å and none at 5.59 Å)", "energy_meV_per_magnetic_atom": -4.7}, {"order": "parallel spins", "energy_meV_per_magnetic_atom": 0}, {"order": "spins opposed in none of the Mn–Mn pairs at 3.76 Å, half of the Pa–Pa pairs at 4.10 Å, none of the Mn–Pa pairs at 4.12 Å, none of the Pa–Pa pairs at 4.15 Å, half at 5.56 Å and none at 5.59 Å", "energy_meV_per_magnetic_atom": 2.9}, {"order": "Mn opposed to Pa (spins opposed in none of the Mn–Mn pairs at 3.76 Å, none of the Pa–Pa pairs at 4.10 Å, all of the Mn–Pa pairs at 4.12 Å, none of the Pa–Pa pairs at 4.15 Å, none at 5.56 Å and none at 5.59 Å)", "energy_meV_per_magnetic_atom": 18.9}, {"order": "spins opposed in all of the Mn–Mn pairs at 3.76 Å, none of the Pa–Pa pairs at 4.10 Å, half of the Mn–Pa pairs at 4.12 Å, none of the Pa–Pa pairs at 4.15 Å, all at 5.56 Å and all at 5.59 Å (0.4 μB on Pa)", "energy_meV_per_magnetic_atom": 66}]}, "structure": {"cell": {"a": 7.558, "b": 11.447, "c": 3.755}, "sites": [["Mn", "2a", 0, 0, 0], ["Pa", "4h", 0.0119, 0.3189, 0.5], ["S", "2c", 0, 0.5, 0], ["S", "4g", 0.1892, 0.8095, 0], ["S", "4h", 0.1625, 0.0974, 0.5]], "relaxed_in": "r²SCAN", "starting_structure": "a calculated one from the Alexandria database"}, "ground_state": {"method": "r²SCAN", "program": "dft", "energy_above_hull_meV_per_atom": 55}, "notes_on_the_results": {"notes": ["By their coarse meshes of k-points, the list's energies can be several meV off.", "Spins are parallel out to 3.76 Å, and opposed in all of the Pa–Pa pairs at 4.09 Å and in all of the Mn–Pa pairs at 4.11 Å. The spins form alternating (101) layers, 1.7 Å apart. The pairs that S bridges at over 140° are Pa–S–Pa at 5.56 Å (149°), all opposed; and Pa–S–Pa at 5.60 Å (180°), all parallel.", "This is the lowest state found from nine collinear starts. The list's distances and energies, per Mn or Pa atom, are from rougher runs with fewer k-points, on the structure relaxed from parallel spins. With the two compared states relaxed and with the full k-points, this state lies 4.6 meV per Mn or Pa atom below parallel spins. The list leaves out further states, from +4.6 up.", "The ground state's bands, in r²SCAN, touch or overlap only slightly, and that functional can close a real gap.", "Spin–orbit coupling takes the ground state's density of states at the Fermi level from 0.09 to 0.17 per eV per atom."]}}